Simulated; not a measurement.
{"step": "Mo(C6H6)2* + O* → Mo(C6H6)* + cyclo[CH(O)CHCHCHCHCH]*", "covered_by": "O*, 18 in the cell, or 10.8 a nm²", "abbreviations": {"C6H6": "benzene, C6H6"}, "face": "Mo(321)", "about": "Part of a network of reactions for the thermal atomic layer deposition of Mo on itself. The slab was cut from the crystal at rev-vdW-DF2's lattice (a = 3.149 Å), and is 8.2 Å thick, with its lowest 45% of atoms held. It has narrow (110) terraces, between close-packed steps. In rev-vdW-DF2's tests of this slab with Cl, CO and an adatom, a finer k-mesh than the energies' moved an energy of adsorption by up to 0.02 eV (0.9%), a wider cell (where the site was the same) by 0.010 eV (0.5%), and more held layers by 0.007 eV (0.4%), where the percentages are of those energies' mean size.", "method": "Plane-wave PAW DFT in our DFT code. rev-vdW-DF2 made the structures and vibrations, from starts that learned potentials proposed, and r²SCAN+rVV10, optB88-vdW and RPBE are single points on those structures. optB88-vdW is close kin to rev-vdW-DF2, so their agreement shows little. RPBE has no dispersion, so it binds large fragments too weakly, to the slab and to each other. A star marks what is adsorbed. Energies are electronic, with no zero-point energy unless they say so. PET-MAD ran with D3 dispersion. The slab is Mo99, with its lowest 45 atoms held, in a cell of 1.67 nm² by 27.5 Å, with a dipole correction. Its k-mesh is 2×2 shifted for structures and 2×2 shifted for energies, which are extrapolated from a Gaussian smearing of 0.2 eV. Each energy had a search for lower electronic states. rev-vdW-DF2's also tested for a magnet, and the other methods have spin only where it found one. In a bond or a structure the slab's atoms are marked (s) and the layer's (l), and z is from the slab's highest atom under the layer alone. Atoms count as bonded within 1.22 times the sum of their covalent radii plus 0.1 Å, and hollows of different stacking aren't told apart. Wavenumbers are with the slab held still, so by the reduced mass the stretch of a bond to one of its atoms is too low, by up to about half where that atom is much the lighter. The layer is held still too, so the stretch of a heavy atom's bond to one of its light atoms can be several times too low. The layer's copies are spectators, and whatever the equation names is added to them. Every structure has that same count, which stay whole on the slab but are arranged anew, and its energy is taken against the layer alone, as its own search arranged it, which needn't be the lowest way. What is added can squeeze the spectators into the rest of a small cell, which can cost more than on a wide face at this coverage. Only a metal atom that is added, bare or in a complex, may bond to spectators, and not if one of its ligands is their like. Any other bond to one counts as another species, and so as another step. Whether such a layer would form, or last at a process's temperature, isn't tested here. Each reactant and product is at its lowest found, in a cell of its own with the whole layer. But Mo(C6H6)2* was sought by landing the free molecule, so a lower form may lie behind a barrier. A path may pass through such a form, and the values still count from the given one.", "the_layer_alone_in_rev-vdW-DF2": {"copies_by_their_bonds": {"O to 3 Mo": 18}}, "search": "The learned potential PET-MAD began 64 scans, and refined the lowest.", "known_errors": ["Against 15 barriers of small molecules on Ru, Rh, Ir and NiAl, derived from measurements (three are those of functionals that match molecular beams, one of them RPBE), the mean absolute error was 0.41 eV (46% of the mean size) in rev-vdW-DF2, 0.50 (55%) in r²SCAN+rVV10, 0.35 (39%) in optB88-vdW and 0.16 (18%) in RPBE. On average rev-vdW-DF2 put the 7 from the gas 0.56 eV (77%) too low, the 5 splittings on the surface 0.29 eV (31%) too low and the 3 recombinations 0.28 eV (22%) too high. In rev-vdW-DF2, 29 differences between them of over 0.2 eV (0.87 on average) were 58% off, and 86% had the right sign. So rev-vdW-DF2 missed our pass mark (0.2 eV and 25%, with differences under 50% off and 85% right in sign). RPBE met it. Trends between faces are barely tested. No measured case had a halogen, a precursor or a large ligand, or was on Mo or a silicide.", "In all 26 whole reactions that were checked against tabulated enthalpies (of metal halides, carbonyls and RuO₄), all four methods put the way from the gaseous precursor to the film too far uphill, by a mean 1.6 to 1.9 eV a molecule (47% to 57% of the mean size). Their spread doesn't show this error, and how it's shared among the steps is unknown.", "That check is of clean faces. Among spectators only two values were checked, water's binding among O on Ru and CO's barrier to burning among O on Rh (with 0.44 of a layer, against the measured 0.5), and the mean absolute error was 0.18 eV (20% of the mean size) in rev-vdW-DF2, 0.33 (37%) in r²SCAN+rVV10, 0.18 (21%) in optB88-vdW and 0.27 (30%) in RPBE. These are too few for a pass.", "A lower arrangement may exist. A fragment that is no step's reactant has seldom had such a start.", "Of 161 random states and tops on covered faces, a search twice as long from another seed found one lower by over 0.1 eV for 29 (18%), by 1.12 eV at most, and only a higher one for 25. It found one for 1 of the 2 that had none.", "In 14 random cases with no spin in the narrower cells, VASP's r²SCAN+rVV10 gave the saddles' heights over their two ends within 0.008 eV of this program's on average (1.0% of their mean size), and 0.04 eV at worst."], "outcome": "Its barrier is unknown, which doesn't show that the step is slow. DFT converged no saddle on the lowest proposed path, and gave no sound estimate of its top.", "notes": ["Mo(C6H6)2* is bound differently on the clean face (Mo to 6 Mo; C to 2 Mo (×4); C to 1 Mo (×5)), so the two faces' values are of unlike states."], "doubts": ["Some of these results are doubtful; see the notes after them."], "notes_on_the_results": {"doubts": ["Mo(C6H6)2* has no bond to the surface, but a Bader charge of +0.54 e in rev-vdW-DF2. The energy of such a transfer of charge depends on the cell's area, and these functionals tend to overstate it.", "In rev-vdW-DF2 1 of 5 starts of Mo(C6H6)2* didn't stay as they were. The lowest of those became Mo(C6H6)* + C6H6*, 3.39 eV above the given state, which may be short-lived.", "On PET-MAD 7 of 56 starts of Mo(C6H6)2* broke up, so it may split where it reaches the slab, as most of those starts put it in a ready hole in the layer. Its state is only the lowest that stayed whole.", "Mo(C6H6)2* on the clean face has a ring that lies on the slab, and holds its Mo by only one carbon, so it's well on the way to splitting."]}, "run_times": ["a search for a fragment's layers with the learned potential PET-MAD (139 atoms): 3,742 s on 16 vCPUs (AMD EPYC).", "anneals by molecular dynamics, and relaxations with a learned potential, and not DFT (117 atoms): 138 s on one shared H100.", "relaxations with a learned potential, and not DFT (117 atoms): 1 s on one shared H100.", "rev-vdW-DF2 relaxation of a slab in our DFT code, 4 runs (117 atoms): 170 to 453 s each on 16 vCPUs (AMD EPYC, Intel Xeon).", "rev-vdW-DF2 single point on a slab in our DFT code, with a search for lower electronic states, 3 runs (117 atoms): 96 to 1,150 s each on 16 vCPUs (AMD EPYC, Intel Xeon).", "a search for a fragment's poses with the learned potential PET-MAD (124 atoms): 1,890 s on 16 vCPUs (AMD EPYC).", "a search for a step's saddles with the learned potential PET-MAD, 2 runs (125 to 143 atoms): 5,240 to 8,991 s each on 16 vCPUs (AMD EPYC, Intel Xeon).", "a search for a fragment's poses among spectators with the learned potential PET-MAD (142 atoms): 2,407 s on 16 vCPUs (Intel Xeon).", "rev-vdW-DF2 search for a saddle and its ends in our DFT code, with the learned potential PET-MAD choosing the steps (143 atoms): 8,895 s on 16 vCPUs (AMD EPYC).", "r²SCAN+rVV10 single point on a slab in our DFT code, with a search for lower electronic states (117 atoms): 433 s on 16 vCPUs (AMD EPYC).", "optB88-vdW single point on a slab in our DFT code, with a search for lower electronic states (117 atoms): 104 s on 16 vCPUs (Intel Xeon).", "RPBE single point on a slab in our DFT code, with a search for lower electronic states (117 atoms): 64 s on 16 vCPUs (AMD EPYC).", "rev-vdW-DF2 relaxation of a held top in our DFT code, with the learned potential PET-MAD choosing the steps (143 atoms): 1,744 s on 16 vCPUs (Intel Xeon)."]}